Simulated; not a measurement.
{"formula": "Pd2CuAg6", "space_group": "C2/m", "property": "electric field gradients and quadrupole couplings", "method": {"name": "r²SCAN", "program": "our DFT code", "known_error": "In our tests on 74 crystals, 83 quadrupole couplings of various elements lay typically 10% from the measured ones, and within 25% four times in five, though small ones can be far off."}, "notes": ["The gradients are for atoms at rest. Vzz is the tensor's principal value of largest size. A coupling is the size of eQVzz/h, for the isotope's tabulated quadrupole moment Q (Stone, IAEA, INDC(NDS)-0833, 2021). A site's number counts its element's sites in the structure's order.", "The gradient at Pd is what is left of large parts that cancel. In our repeats of gradients over 0.3 × 10²¹ V/m² that passed our other checks, our DFT code's and VASP's sizes differed by over a quarter at 3 of 36 sites of Pd and 12 of 55 of Pt."], "caution": "Some of these results are doubtful; see the notes after them.", "structure": {"cell": {"a": 8.962, "b": 4.016, "c": 8.486, "beta": 108.67}, "sites": [["Pd", "4i", 0.3337, 0, 0.4444], ["Cu", "2a", 0, 0, 0], ["Ag", "4i", 0.0018, 0, 0.3329], ["Ag", "4i", 0.3334, 0, 0.1089], ["Ag", "4i", 0.3353, 0, 0.7792]], "relaxed_in": "r²SCAN", "starting_structure": "a calculated one from the Alexandria database"}, "values": {"sites": {"Pd": {"Vzz_1e21_V_per_m2": -0.93, "asymmetry": 0.96, "isotope": "105Pd", "quadrupole_coupling_size_MHz": 14.8, "highest_NQR_line_MHz": 3.94}, "Cu": {"Vzz_1e21_V_per_m2": 0.31, "asymmetry": 0.63, "Vzz_axis": "at 35° to its shortest bond (to Ag)", "isotope": "63Cu", "quadrupole_coupling_size_MHz": 1.67, "highest_NQR_line_MHz": 0.891}, "Ag1": {"Vzz_1e21_V_per_m2": 1.61, "asymmetry": 0.17}, "Ag2": {"Vzz_1e21_V_per_m2": -1.73, "asymmetry": 0.11}, "Ag3": {"Vzz_1e21_V_per_m2": -1.26, "asymmetry": 0.86}}}, "ground_state": {"method": "r²SCAN", "program": "our DFT code", "energy_above_hull_meV_per_atom": 62, "magnetic_order": "none"}, "notes_on_the_results": {"notes": ["At Cu, a coarser mesh of k-points changes the gradient by 7%.", "By Löwdin's projections, Cu's d orbitals hold 9.86 electrons, and dxy + dx²−y² − (dxz + dyz)/2 − dz² is 0.00, with z along the axis of Vzz. These counts move charge from anions to cations, so they compare only between sites with like neighbours, and to about 0.03 electron. A positive imbalance makes Vzz more positive, but uneven p orbitals, which aren't counted, often outweigh it.", "At Pd, Ag1, Ag2 and Ag3, a coarser mesh of k-points may change the gradient by up to a quarter, or by 0.04 × 10²¹ V/m² where it is small.", "Where the asymmetry is near 1, Vzz's sign and axis say little."]}, "run_times": {"this_property": ["Our DFT code, r²SCAN single point with electric field gradients, 2 runs (9 atoms): 29 s (2,800 k-points) and 57 s (1,512 k-points) on 16 vCPUs.", "Our DFT code, r²SCAN single point (9 atoms, 675 k-points): 25 s on 16 vCPUs (Intel Xeon).", "Together these used 30 vCPU-minutes."]}}